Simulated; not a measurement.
{"formula": "Cu2Cr3TaS8", "space_group": "Pmma", "property": "electric field gradients and quadrupole couplings", "method": {"name": "r²SCAN", "program": "dft", "known_error": "In our tests on 74 crystals, none a known magnet or with a U, 83 quadrupole couplings lay typically 10% from the measured ones, but small ones can be far off, and in four salts with nearly degenerate d orbitals Fe's Mössbauer splittings were mostly 1.6 to 3 times too large."}, "notes": ["The gradients are for atoms at rest. Vzz is the tensor's principal value of largest size. A coupling is the size of eQVzz/h, for the isotope's tabulated quadrupole moment Q (Stone, IAEA, INDC(NDS)-0833, 2021). A site's number counts its element's sites in the structure's order.", "Spin–orbit coupling is left out, which can move the gradients at and beside Ta. In our tests it moved some heavy elements' by next to nothing, and Bi's in Bi₂Se₃ by over half.", "The gradients are those of the magnetic state, whose order, uneven filling of the orbitals or slight distortion can give a site a gradient or an asymmetry that the structure's symmetry forbids. Where it makes a site's atoms differ, the largest is given. An NQR line leaves out the hyperfine field of that order, which would split it.", "The remaining notes are on the crystal's structure and ground state.", "Without a U, r²SCAN can turn an insulating sulfide or selenide with moments into a metal, as r²SCAN did GaV₄S₈ in our tests, though most such metals had no gap in HSE06 either.", "r²SCAN can give a metal moments that are too large, or that the real one lacks, and can choose the wrong order."], "caution": "Some of these results are doubtful; see the notes after them.", "structure": {"cell": {"a": 6.975, "b": 7.099, "c": 9.898}, "sites": [["Cu", "2e", 0.25, 0, 0.3621], ["Cu", "2f", 0.25, 0.5, 0.1125], ["Cr", "2a", 0, 0, 0], ["Cr", "4k", 0.25, 0.2487, 0.7502], ["Ta", "2d", 0, 0.5, 0.5], ["S", "4i", 0.0203, 0, 0.7582], ["S", "4j", 0.0106, 0.5, 0.7462], ["S", "4k", 0.25, 0.2326, 0.9898], ["S", "4k", 0.25, 0.2543, 0.5013]], "relaxed_in": "r²SCAN", "starting_structure": "a calculated one from the Materials Project"}, "values": {"sites": {"Cu1": {"Vzz_1e21_V_per_m2": -3.97, "asymmetry": 0.71, "Vzz_axis": "along a", "isotope": "63Cu", "quadrupole_coupling_size_MHz": 21.1, "highest_NQR_line_MHz": 11.4}, "Cu2": {"Vzz_1e21_V_per_m2": -2.14, "asymmetry": 0.6, "Vzz_axis": "along b", "isotope": "63Cu", "quadrupole_coupling_size_MHz": 11.4, "highest_NQR_line_MHz": 6.02}, "Cr1": {"Vzz_1e21_V_per_m2": -0.81, "asymmetry": 0.56, "isotope": "53Cr", "quadrupole_coupling_size_MHz": 2.93, "highest_NQR_line_MHz": 1.54}, "Cr2": {"Vzz_1e21_V_per_m2": -0.86, "asymmetry": 0.31, "isotope": "53Cr", "quadrupole_coupling_size_MHz": 3.11, "highest_NQR_line_MHz": 1.58}, "Ta": {"Vzz_1e21_V_per_m2": 11.3, "asymmetry": 0.4, "isotope": "181Ta", "quadrupole_coupling_size_MHz": 862, "highest_NQR_line_MHz": 182}, "S1": {"Vzz_1e21_V_per_m2": -1.38, "asymmetry": 0.82, "isotope": "33S", "quadrupole_coupling_size_MHz": 2.32, "highest_NQR_line_MHz": 1.28}, "S2": {"Vzz_1e21_V_per_m2": -3.06, "asymmetry": 0.28, "isotope": "33S", "quadrupole_coupling_size_MHz": 5.14, "highest_NQR_line_MHz": 2.6}, "S3": {"Vzz_1e21_V_per_m2": 1.66, "asymmetry": 0.92, "isotope": "33S", "quadrupole_coupling_size_MHz": 2.78, "highest_NQR_line_MHz": 1.57}, "S4": {"Vzz_1e21_V_per_m2": 1.14, "asymmetry": 0.48, "isotope": "33S", "quadrupole_coupling_size_MHz": 1.91, "highest_NQR_line_MHz": 0.99}}}, "ground_state": {"method": "r²SCAN", "program": "dft", "energy_above_hull_meV_per_atom": 14, "magnetic_order": "antiferromagnetic"}, "notes_on_the_results": {"notes": ["By Löwdin's projections, Cu1's d orbitals hold 9.71 electrons, and dxy + dx²−y² − (dxz + dyz)/2 − dz² is −0.01, with z along the axis of Vzz; Cu2's d orbitals hold 9.72 electrons, and dxy + dx²−y² − (dxz + dyz)/2 − dz² is +0.01, with z along the axis of Vzz. These counts move charge from anions to cations, so they compare only between sites with like neighbours, and to about 0.03 electron. A positive imbalance makes Vzz more positive, but uneven p orbitals, which aren't counted, often outweigh it.", "At Cr1, Cr2, Ta, S1, S2, S3 and S4, a coarser mesh of k-points may change the gradient by up to a quarter, or by 0.04 × 10²¹ V/m² where it is small.", "Where the asymmetry is near 1, Vzz's sign and axis say little.", "The remaining notes are on the crystal's structure and ground state.", "The crystal's relaxation began in space group P222_1 with 28 atoms in the primitive cell, and ended within 0.03 Å of the higher symmetry of space group Pmma.", "The crystal lies 14 meV per atom above another structure of this formula, one from the Materials Project in space group Pmna."]}, "run_times": {"this_property": ["r²SCAN single point with electric field gradients, 2 runs (56 atoms, spin-polarised): 2.5 min (60 k-points) and 5.5 min (120 k-points) on 16 vCPUs (AMD EPYC).", "r²SCAN single point (56 atoms, 96 k-points, spin-polarised): 4.2 min on 16 vCPUs (AMD EPYC).", "Together these used 3.3 vCPU-hours."]}}